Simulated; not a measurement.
{"series": "Knocking atoms off bare Mo(100), then modified (added F: 2 in the cell, or 2.5 per nm²), along the normal", "what_changes": "the kicked atoms", "about": "These values are gathered from the members' own records, and the series may have further members that aren't given here. A pair of members is compared in the methods that have both. The methods disagree on it if two put it in opposite orders, each by more than any stated margin, and it's otherwise too close to tell if one is within that margin. Signs are counted likewise. A percentage is null where the mean size is within the margin. Agreement between methods doesn't show that they're right.", "quantities": [{"quantity": "the least kick that takes it off, in eV", "methods_and_checks": ["Molecular dynamics in r²SCAN in VASP, on few k-points, with each threshold found to within 3%. Where surfaces are compared, each has one site, chosen for its few bonds to the host, and beside a foreign atom if any is. It needn't be the easiest site. A group's atoms all get the same velocity, and the threshold for a recoil of just one of them could be quite different. A sample was searched again in other functionals. Three thresholds in r²SCAN were checked against electron-beam damage. A threshold's largest part is the energy to free an atom, which was checked by 24 elements' cohesive energies, without zero-point or spin–orbit terms. In r²SCAN those are a mean of 0.36 eV (6%) off, and the differences between elements 0.51 eV (25%), of which 94% have the right sign. The three thresholds meet the marks that were set beforehand, but those differences miss theirs, of 20%, so a comparison between elemental solids is rough."], "members": [{"member": "F from atom 56, with 2 bonds to Mo", "note": "Its own record lists doubts.", "r²SCAN": 5.73}, {"member": "Mo from atom 55, with 10 bonds to F and Mo", "note": "It probably has to squeeze past another atom.", "r²SCAN": 7.1}, {"member": "MoF from atom 51, with 10 bonds to Mo", "r²SCAN": 7.7}]}, {"quantity": "the frozen removal energy, in eV", "methods_and_checks": ["In VASP, on few k-points. The energy to take the kicked atoms far away with every atom frozen, theirs and the slab's, as single points on the r²SCAN structure. The slab and the free atoms are each neutral, and each the lowest that a few starting spins led to. The other methods start from r²SCAN's electronic states, and only rVV10 has long-range dispersion. Nothing relaxes, so it's more than a desorption energy. It can't be measured."], "members": [{"member": "F from atom 56, with 2 bonds to Mo", "note": "Its own record lists doubts.", "r²SCAN": 5.59, "r²SCAN+rVV10": 5.66, "PBEsol": 5.87, "RPBE": 5.2}, {"member": "Mo from atom 55, with 10 bonds to F and Mo", "r²SCAN": 7.15, "r²SCAN+rVV10": 7.55, "PBEsol": 8.71, "RPBE": 6.78}, {"member": "MoF from atom 51, with 10 bonds to Mo", "r²SCAN": 7.42, "r²SCAN+rVV10": 7.84, "PBEsol": 8.76, "RPBE": 6.78}], "agreement": {"margin": 0.1, "all methods": {"on_each_member's_sign": {"agree": 3, "disagree": 0}, "on_each_pair's_order": {"agree": 2, "disagree": 0, "too_close_to_tell": 1}}, "r²SCAN+rVV10 against r²SCAN": {"on_each_member's_sign": {"agree": 3, "disagree": 0}, "on_each_pair's_order": {"agree": 3, "disagree": 0}, "mean_difference": 0.297, "mean_absolute_difference_as_percent_of_the_mean_size": 4.4, "mean_absolute_difference_in_changes_between_members_as_percent_of_their_mean_size": 19.1}, "PBEsol against r²SCAN": {"on_each_member's_sign": {"agree": 3, "disagree": 0}, "on_each_pair's_order": {"agree": 2, "disagree": 0, "too_close_to_tell": 1}, "mean_difference": 1.06, "mean_absolute_difference_as_percent_of_the_mean_size": 15.8, "mean_absolute_difference_in_changes_between_members_as_percent_of_their_mean_size": 69.9}, "RPBE against r²SCAN": {"on_each_member's_sign": {"agree": 3, "disagree": 0}, "on_each_pair's_order": {"agree": 2, "disagree": 0, "too_close_to_tell": 1}, "mean_difference": -0.467, "mean_absolute_difference_as_percent_of_the_mean_size": 6.9, "mean_absolute_difference_in_changes_between_members_as_percent_of_their_mean_size": 14.8}}}]}